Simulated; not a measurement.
{"formula": "ScNi4Ge2", "space_group": "P4_2/mnm", "property": "plasma frequency and Fermi velocity", "method": {"name": "r²SCAN", "program": "The DFT code and BoltzTraP2 26.3.1", "known_error": "In our tests on 28 metals, its plasma frequencies missed the measured ones by 13% in the median and were mostly too high, most of all in the magnets Fe and FeSn, at 1.7 and 2.6 times the measured."}, "notes": ["BoltzTraP2 interpolated the bands from 294 irreducible k-points. The sums over the Fermi surface are at 300 K, without spin–orbit coupling. The plasma frequency is Drude's, unscreened. All electrons are taken to have one mean free path λ, which isn't calculated. Correlations that make electrons heavier are left out."], "structure": {"cell": {"a": 7.046, "c": 3.72}, "sites": [["Sc", "2a", 0, 0, 0], ["Ni", "8i", 0.1547, 0.5886, 0], ["Ge", "4f", 0.2817, 0.2817, 0]], "relaxed_in": "r²SCAN", "starting_structure": "a calculated one, made by putting other elements into a structure from the Materials Project or the Crystallography Open Database and relaxing it with the learned potential PET-OMat"}, "values": {"plasma_frequency_eV": 3.21, "rms_fermi_velocity_1e5_m_per_s": 2.4, "resistivity_times_mean_free_path_1e-16_ohm_m2": 13.0, "lowest_plasma_frequency_eV": 2.76, "highest_plasma_frequency_eV": 3.97, "resistivity_times_mean_free_path_along_best_axis_1e-16_ohm_m2": 9.69, "resistivity_times_mean_free_path_along_worst_axis_1e-16_ohm_m2": 15.7}, "ground_state": {"method": "r²SCAN", "program": "dft", "energy_above_hull_meV_per_atom": 24, "magnetic_order": "none"}, "notes_on_the_results": {"notes": ["The plasma frequency is 2.76 eV in the ab plane and 3.97 along c, with a root mean square of 3.21. On their own k-mesh, these sums have 0.90 states per eV and atom at the Fermi level.", "The resistivity times λ is 15.7 × 10⁻¹⁶ Ω m² in the ab plane and 9.69 along c, with a harmonic mean of 13.0."]}, "run_times": {"this_property": ["r²SCAN single point with band energies (14 atoms, 224 k-points, bands at 54 k-points): 35 s on 4 vCPUs (Intel Xeon).", "r²SCAN single point with band energies, 4 runs (14 atoms, 224 k-points): from 19 s to 46 s (both of those: bands at 320 k-points) on 16 vCPUs, summing to 1.9 min.", "BoltzTraP2, band interpolation and Boltzmann transport, 3 runs (14 atoms, 10 bands): from 4 s (54 irreducible k-points) to 4 s (294 irreducible k-points) on 4 vCPUs (AMD EPYC), summing to 12 s.", "Together these used 33 vCPU-minutes."]}}